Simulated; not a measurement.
{"formula": "U2Co2In", "space_group": "P4/mbm", "property": "surface energy and work function", "of": {"face": "(2 0 1)", "termination": "Co, with U at 0.26 Å beneath it as cut"}, "method": {"name": "r²SCAN on a slab", "program": "dft", "known_error": "In our r²SCAN tests on four faces of Fe and Ni, work functions were 0.25 to 1.0 eV too low, and Fe's mean surface energy matched measurement; other magnets' are untested."}, "notes": ["The slab was started in the crystal's magnetic order, and no other was tried at the face.", "Its f electrons can settle in other orbitals than the crystal's, which isn't checked directly. In our tests that moved a metal's surface energy by about 0.1 J/m², and made an oxide's far too high.", "The surface stress is rough: in our test on one face of a metal, it went from 0.8 to 1.9 N/m with the mesh and the thickness.", "The moments are sizes, for each element's outermost atoms, however deep those lie. Each is within a sphere whose radius is about 0.4 of its atom's shortest bond, so a change in that bond at the face changes the value by that alone.", "The cut breaks 16.0 U–Co (2.69 to 2.81 Å), 10.7 U–In (3.26 Å), 8.0 U–U (3.39 to 3.42 Å), 5.3 Co–In (2.88 Å) and 2.7 In–In (3.39 Å) bonds per nm², for the two new faces together.", "The slab is bare and stoichiometric. A learned potential (PET-OMat) chose its cut and starting positions, from which r²SCAN relaxed it. A reconstruction may have been missed, and no other thickness was tried.", "The values leave out spin–orbit coupling.", "The remaining notes are on the crystal's structure and ground state.", "r²SCAN puts the magnetic metals Cr, Fe and Co too low in energy beside many of their compounds, so one that has been made can seem unstable, most of all where that element is among its competing phases.", "A partly filled 5f shell has several states in r²SCAN, and a calculation can end in one that is up to 0.1 eV per atom above the lowest, with another gap and another ranking of the magnetic orders. In our tests, r²SCAN's volumes for metals with moments on uranium ran from 4% too small to 7% too large.", "DFT can miss strong correlation in the 5f bands of uranium, so the real states at the Fermi level may be quite different.", "r²SCAN can give a metal moments that are too large, or that the real one lacks, and can choose the wrong order."], "caution": "Some of these results are doubtful; see the notes after them.", "values": {"surface_energy_J_per_m2": 1.18, "work_function_eV": 3.1, "tensile_surface_stress_averaged_over_directions_N_per_m": 0.7, "outer_atoms_move_out_from_slab_middle_A": {"Co": -0.74}, "moment_within_spheres_of_topmost_atoms_μB": {"Co": 0.66, "U": 2.39}, "their_moment_within_spheres_in_the_crystal_μB": {"Co": 0.94, "U": 1.89}}, "structure": {"cell": {"a": 7.436, "c": 3.39}, "sites": [["U", "4g", 0.1625, 0.6625, 0], ["Co", "4h", 0.3615, 0.8615, 0.5], ["In", "2b", 0, 0, 0.5]], "relaxed_in": "r²SCAN", "starting_structure": "a calculated one from the Materials Project", "slab": {"atoms": 50, "thickness_A": 12.5, "surface_cell": {"a": 7.44, "b": 10.06, "gamma": 90.0}}}, "ground_state": {"method": "r²SCAN", "program": "dft", "energy_above_hull_meV_per_atom": 97, "magnetic_order": "ferrimagnetic"}, "notes_on_the_results": {"notes": ["Those differ slightly, which adds to the error of any difference between the runs, and can by itself fail a check.", "The remaining notes are on the crystal's structure and ground state.", "The ground state's moments on uranium are the spins alone, without the orbital moments that spin–orbit coupling brings. The real moments on uranium, and their order, may be quite different, and in many such metals they vanish."]}, "run_times": {"this_property": ["The learned potential PET-OMat, first guess at the structure, which DFT may not use (10 atoms): 16 s on 4 vCPUs (Intel Xeon).", "The learned potential PET-OMat, screening and relaxations of candidate slabs, 3 runs (at most 96 atoms): from 64 s (1 face) to 3.2 min (10 faces) on 16 vCPUs (AMD EPYC), summing to 5.8 min.", "r²SCAN relaxation in a fixed cell (50 atoms, 20 k-points, spin-polarised, cell with vacuum, 10 steps): 12 min on 16 vCPUs (Intel Xeon).", "r²SCAN single point, 4 runs (spin-polarised): from 26 s (10 atoms, 1,152 k-points) to 8.9 min (50 atoms, 48 k-points, cell with vacuum) on 16 vCPUs, summing to 12 min.", "r²SCAN relaxation in a fixed cell, 3 runs (20 atoms, spin-polarised, cell with vacuum): from 21 min (55 k-points, 6 steps) to 47 min (44 k-points, 8 steps) on 16 vCPUs (Intel Xeon), summing to 96 min.", "r²SCAN single point (20 atoms, 128 k-points, spin-polarised, cell with vacuum): 15 min on 32 vCPUs (Intel Xeon).", "r²SCAN single point, 2 runs (20 atoms, 96 k-points, spin-polarised, cell with vacuum): 6.9 to 36 min each on 16 vCPUs.", "r²SCAN relaxation in a fixed cell, with its SCF unconverged, 2 runs (40 atoms, 33 k-points, spin-polarised, cell with vacuum): 29 min and 2.8 h (4 steps) on 16 vCPUs (Intel Xeon).", "r²SCAN relaxation in a fixed cell, out of memory (40 atoms, 33 k-points, spin-polarised, cell with vacuum): 2 s on 32 vCPUs (Intel Xeon).", "r²SCAN relaxation in a fixed cell, unfinished (40 atoms, 22 k-points, spin-polarised, cell with vacuum): 5.0 h on 16 vCPUs (Intel Xeon).", "Together these used 186 vCPU-hours.", "These runs were for 6 cuts of its faces together."]}}